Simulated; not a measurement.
{"formula": "CaCu3Si2", "space_group": "C2/m", "property": "orbital make-up of the electronic states", "method": {"name": "r²SCAN, with Löwdin's projections of the states", "program": "our DFT code", "known_error": "In our tests on 61 crystals, our DFT code and VASP agreed within 0.05 eV on a centre and 1 point on a share nine times in ten, but another choice of orbitals often changes a share by 10 to 60% of itself, and typically moves a centre by 0.1 eV, or by 0.3 for an early metal's d and 0.7 for a metal's p."}, "notes": ["Our DFT code projects the states on free atoms' orbitals, made orthogonal by Löwdin's method, and our own script averages over energy, so counts and shares are approximate.", "A shell's centre is the mean energy of the middle 80% of its filled states, over all its element's atoms, and its marks are the means around their 10% and 90% points. Its count includes its share of the bonds, so a formally empty shell has one too.", "Energies are from the Fermi level, and states are counted down to −12 eV, or −17 for Si 3p. A shell may have gaps between its marks, so its centre is a mean and needn't be a level. Weight in a distant band can pull a mark far out, and the centre too.", "Densities of states are of both spins, and are converged to about 5%, except beside narrow peaks and in dips. Those at the Fermi level are averaged over about 0.1 eV, so beside a steep edge they take in its tail.", "The rest of the states lies in shells that aren't named, such as most elements' outer s, or in no orbital, as between the atoms. Most metals' empty p shells aren't projected on, so their neighbours' counts and shares take in part of that weight.", "The empty d shell of Ca is projected on for the shares, and not for the counts.", "The d shell of Ca is wide enough to take in part of the neighbours' states, so its weight at the Fermi level can be too high."], "values": {"filled_shells": {"Cu 3d": {"electrons_per_atom": 9.7, "centre_eV": -3.56, "lower_mark_eV": -4.8, "upper_mark_eV": -2.4}, "Si 3p": {"electrons_per_atom": 3.6, "centre_eV": -3.22, "lower_mark_eV": -6.3, "upper_mark_eV": -0.6}}, "states_at_the_fermi_level_per_eV_per_atom": 0.42, "mean_states_per_eV_per_atom_in_ranges_from_the_fermi_level": {"−1.5 to 0 eV": 0.44, "−0.3 to 0 eV": 0.39, "0 to 0.3 eV": 0.41, "0 to 1.5 eV": 0.25}, "shares_at_the_fermi_level_percent": {"Si 3p": 49, "Cu 3d": 19, "Ca 3d": 16, "the rest": 17}, "states_at_the_fermi_level_per_eV_per_atom_of_its_element": {"Ca 3d": 0.4, "Cu 3d": 0.16, "Si 3p": 0.61}}, "structure": {"cell": {"a": 14.869, "b": 3.895, "c": 7.121, "beta": 114.17}, "sites": [["Ca", "4i", 0.1538, 0, 0.0711], ["Cu", "4i", 0.0338, 0, 0.3647], ["Cu", "4i", 0.3173, 0, 0.5581], ["Cu", "4i", 0.4087, 0, 0.3361], ["Si", "4i", 0.1855, 0, 0.6625], ["Si", "4i", 0.4809, 0, 0.8236]], "relaxed_in": "r²SCAN", "starting_structure": "a calculated one from the Alexandria database"}, "ground_state": {"method": "r²SCAN", "program": "our DFT code", "energy_above_hull_meV_per_atom": 57, "magnetic_order": "none"}, "notes_on_the_results": {"notes": ["Within 1.5 eV of the Fermi level the density of states, per eV and atom and averaged over about 0.1 eV, is highest (0.54) at −1.45 eV. Within 1.5 eV of the Fermi level it is lowest (0.17) at +0.70 eV."]}, "run_times": {"this_property": ["Our DFT code, r²SCAN single point with density of states, 2 runs (12 atoms, 600 k-points, 3,240-point k-mesh for the density of states): 77 to 92 s each on 16 vCPUs (AMD EPYC).", "Of these, the runs added for the analysis of the shells (methods run: r²SCAN) used 25 vCPU-minutes.", "Of these, the runs added for the analysis of the Fermi level (methods run: r²SCAN) used 21 vCPU-minutes.", "A calculation may also rest on runs that weren't added for it."]}}